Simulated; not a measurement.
{"formula": "Ni2ZrTe3", "space_group": "P2_1/m", "property": "magnetic moments under pressure", "method": {"name": "r²SCAN+rVV10, from cells of slightly less and more volume with the shape and atoms relaxed, at 0 K", "program": "dft", "known_error": "In our tests of r²SCAN on three strongly magnetic metals, the net moment's fall with pressure was within 12% of the measured one in two of them, but three times too small in YFe₂, and in 29 crystals whose d ln m/d ln V was 1 or more, another meta-GGA found no magnetic order in half, and typically differed by a factor of two in the rest."}, "notes": ["Its molecules, chains or layers are only weakly bound to one another, so the modulus, and any slope per GPa, is rough.", "The values leave out spin–orbit coupling."], "caution": "The crystal's structure or ground state is in some doubt; see the notes after the results.", "values": {"log_moment_slope_with_log_volume": 4.46, "hydrostatic_bulk_modulus_GPa": 28.2}, "structure": {"cell": {"a": 7.423, "b": 3.895, "c": 10.276, "beta": 104.68}, "sites": [["Ni", "2e", 0.0408, 0.25, 0.4294], ["Ni", "2e", 0.5882, 0.25, 0.0892], ["Zr", "2e", 0.2086, 0.25, 0.6973], ["Te", "2e", 0.5873, 0.25, 0.845], ["Te", "2e", 0.7359, 0.25, 0.5135], ["Te", "2e", 0.9506, 0.25, 0.1648]], "relaxed_in": "r²SCAN+rVV10", "starting_structure": "a calculated one, made by putting other elements into a structure from the Materials Project or the Crystallography Open Database and relaxing it with the learned potential PET-OMat"}, "ground_state": {"method": "r²SCAN+rVV10", "program": "dft", "energy_above_hull_meV_per_atom": 22, "magnetic_order": "ferromagnetic", "kind_of_order_is_decided_in_this_method": false}, "notes_on_the_results": {"notes": ["With 2% less and more volume (steps of 0.02 in ln V), and the shape and atoms relaxed, in the same magnetic order, the pressure changes by +0.62 and −0.51 GPa, which is a bulk modulus of 28.2 GPa. Each 1% of volume changes a by 0.60%, b by 0.14% and c by 0.41%, and the angles too.", "The integral of the spin density's size, which is 0.15 μB per atom, changes by −9.75% when squeezed and by +8.08% when stretched, so d ln m/d ln V is 4.46. The net moment changes by −0.071 and +0.059 μB per formula unit.", "The remaining notes are on the crystal's structure and ground state.", "The magnetic order is undecided, since the lowest states are too close to rank with confidence. DFT often gives a metal weak moments that the real one lacks, so this one's may not be real."]}, "run_times": {"this_property": ["r²SCAN+rVV10 relaxation in a fixed cell, 7 runs (12 atoms, 330 k-points, spin-polarised): from 85 s (3 steps) to 4.2 min (5 steps) on 16 vCPUs (Intel Xeon), summing to 21 min."]}}